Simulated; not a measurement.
{"formula": "K2LiAlP2", "space_group": "Ibam", "property": "point defect", "of": {"defect": "Ba on K's site"}, "method": {"name": "DD-RSH-CAM supercell at one k-point, with the atoms held where r²SCAN left them after a search in PBEsol, and corrected for its size", "program": "VASP 6.6.1, with our DFT code for the band gap and the permittivities, and pydefect 0.10.1 for the correction", "known_error": "Seventeen donors' levels were 0.19 eV from measured ones on average, but the six deeper than 0.1 eV were 0.4 off and the worst 1.7."}, "notes": ["Charges from +1 to −1 were calculated, in a supercell of 60 atoms whose images lie 12.1 Å apart. There, at one mean-value k-point, away from Γ, VASP relaxed eleven defect structures with PBEsol, and then, with r²SCAN, the best at each charge that the defect held. A relaxation stops, often at its first step in the second functional, once it is predicted to gain under 4 meV more in the first or 8 meV in the second, and that gain is counted. One that runs out of steps may have up to 50 meV left. The size correction (after Kumagai and Oba) uses a static permittivity of 8.3 to 11.1 by axis.", "Each charge's spin was chosen at a k-point that splits degenerate levels, and in PBEsol unless another came close there, so a higher one may be the true one. Only the nearest neighbours are listed, so longer bonds may be left out.", "The remaining notes are on the crystal's structure and ground state.", "The gap in r²SCAN is typically 20 to 30% too narrow, by our tests."], "caution": "Some of these results are doubtful; see the notes after them.", "structure": {"cell": {"a": 6.145, "b": 14.741, "c": 6.092}, "sites": [["K", "8j", 0.2265, 0.1741, 0], ["Li", "4a", 0, 0, 0.25], ["Al", "4b", 0.5, 0, 0.25], ["P", "8j", 0.2207, 0.4114, 0]], "relaxed_in": "r²SCAN", "starting_structure": "a calculated one from the Materials Project"}, "values": {"host_band_gap_eV": 3.12, "stable_charges": [1, 0], "further_charges_may_be_stable": true, "transition_levels": [{"charges": "+1/0", "above_valence_band_eV": 2.61, "below_conduction_band_eV": 0.51}]}, "ground_state": {"method": "r²SCAN", "program": "our DFT code", "energy_above_hull_meV_per_atom": 0, "magnetic_order": "none"}, "notes_on_the_results": {"notes": ["VASP then ran DD-RSH-CAM on three of the defect's structures and on the perfect cell, with the atoms held. Those are the states that were stable in r²SCAN or might become so, and the hybrid hasn't tested any other charge. The valence-band top is the perfect cell's highest level, moved by r²SCAN's step from its k-point to the true top, and the gap of 3.1 eV is DD-RSH-CAM's by our DFT code. DD-RSH-CAM's share of exact exchange falls from 100% at short range to 19% at long range, which is the inverse of the crystal's electronic permittivity, and is half way between at 0.4 Å.", "A charge of −1 isn't counted, since its last carriers may belong to the host, and stay near the defect only in so small a cell. But it may be a real state of the defect.", "As the Fermi level rises through the gap, the defect's charge seems to go from +1 to 0, then −1. (+1/0) lies 2.61 eV above the valence-band top and 0.51 eV below the conduction-band bottom. (0/−1) isn't settled, and came out 3.06 eV above the valence-band top and 0.05 eV below the conduction-band bottom.", "Counting from the valence-band top, the study from r²SCAN's energies, in HSE06's gap of 2.6 eV, has (+1/0) at 2.32 eV. That puts (+1/0) 0.33 eV below HSE06's conduction-band bottom.", "At a charge of +1, it has 6 P at 3.23 to 3.79 Å, 2 Li at 3.33 Å, 2 Al at 3.42 Å and 6 K at 3.87 to 4.18 Å, where K had 2 Li at 3.29 Å, 6 P at 3.29 to 3.89 Å, 2 Al at 3.43 Å and 6 K at 3.79 to 4.13 Å. At a charge of 0, with one unpaired electron and 38% of the atoms' spin on one Ba, it has 6 P at 3.28 to 3.97 Å, 2 Li at 3.42 Å, 2 Al at 3.52 Å and 6 K at 3.69 to 4.17 Å, where K had 2 Li at 3.29 Å, 6 P at 3.29 to 3.89 Å, 2 Al at 3.43 Å and 6 K at 3.79 to 4.13 Å. At a charge of −1, with two unpaired electrons, it has 6 P at 3.25 to 3.86 Å, 2 Li at 3.35 to 3.38 Å, 2 Al at 3.41 to 3.43 Å and 6 K at 3.71 to 4.20 Å, where K had 2 Li at 3.29 Å, 6 P at 3.29 to 3.89 Å, 2 Al at 3.43 Å and 6 K at 3.79 to 4.13 Å.", "At a charge of −1 the extra electrons spread widely from each of the search's usual starting structures that settled in PBEsol, whose conduction band lies too low. So four distorted starting structures were relaxed again at a k-point where that band lies 0.24 eV higher. None gave a settled structure with those electrons localised in the gap. A DX centre isn't ruled out."]}, "run_times": {"this_property": ["Our DFT code, r²SCAN DFPT permittivity and Born charges with their ground state (12 atoms, 64 k-points, further k-points of its own for the field's response): 10 s on 16 vCPUs (AMD EPYC).", "Our DFT code, RPA@r²SCAN dielectric matrix at one q-point with its ground state (12 atoms, 4 k-points, 1,151 empty bands, 150 eV screening cutoff): 56 s on 16 vCPUs (Intel Xeon).", "Our DFT code, DD-RSH-CAM single point (12 atoms, 32 k-points): 65 s on 16 vCPUs (Intel Xeon).", "Our DFT code, DD-RSH-CAM's screened stand-in single point with band energies (12 atoms, 32 k-points, bands at 8 k-points): 1.7 min on 16 vCPUs (Intel Xeon).", "Our DFT code, r²SCAN single point (12 atoms, 32 k-points): 4 s on 4 vCPUs (AMD EPYC).", "Our DFT code, HSE06 single point with band energies (12 atoms, 32 k-points, bands at 8 k-points): 2.7 min on 16 vCPUs (Intel Xeon).", "Our DFT code, r²SCAN single point with band energies (12 atoms, 64 k-points, bands at 4 k-points): 10 s on 4 vCPUs (Intel Xeon).", "Our DFT code, r²SCAN DFPT Γ-point phonons, permittivity and Born charges with their ground state (12 atoms, 64 k-points, further k-points of its own for the field's response): 33 s on 4 vCPUs (AMD EPYC).", "pydefect, finite-size charge corrections, 14 runs: 2 to 3 s each on 4 vCPUs (AMD EPYC), summing to 36 s.", "Its runs, timed or not, include those on the perfect crystal, and the semilocal search for the defect's structures."]}}